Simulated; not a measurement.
{"formula": "PdSbTe", "space_group": "P2_1/c", "property": "orbital make-up of the electronic states", "method": {"name": "r²SCAN+rVV10, with Löwdin's projections of the states", "program": "our DFT code", "known_error": "In our tests on 61 crystals, our DFT code and VASP agreed within 0.05 eV on a centre and 1 point on a share nine times in ten, but another choice of orbitals often changes a share by 10 to 60% of itself, and typically moves a centre by 0.1 eV, or by 0.3 for an early metal's d and 0.7 for a metal's p."}, "notes": ["Our DFT code projects the states on free atoms' orbitals, made orthogonal by Löwdin's method, and our own script averages over energy, so counts and shares are approximate.", "A shell's centre is the mean energy of the middle 80% of its filled states, over all its element's atoms, and its marks are the means around their 10% and 90% points. Its count includes its share of the bonds, so a formally empty shell has one too.", "Energies are from the Fermi level, and states are counted down to −12 eV, or −17 for Sb 5s, Sb 5p, Te 5s and Te 5p. A shell may have gaps between its marks, so its centre is a mean and needn't be a level. Weight in a distant band can pull a mark far out, and the centre too.", "Densities of states are of both spins, and are converged to about 5%, except beside narrow peaks and in dips. Those at the Fermi level are averaged over about 0.1 eV, so beside a steep edge they take in its tail.", "The rest of the states lies in shells that aren't named, such as most elements' outer s, or in no orbital, as between the atoms. Most metals' empty p shells aren't projected on, so their neighbours' counts and shares take in part of that weight.", "These states are calculated without spin–orbit coupling, which would split Sb 5p and Te 5p."], "caution": "The crystal's structure or ground state is in some doubt; see the notes after the results.", "values": {"filled_shells": {"Pd 4d": {"electrons_per_atom": 9.2, "centre_eV": -3.86, "lower_mark_eV": -5.3, "upper_mark_eV": -2.4}, "Sb 5s": {"electrons_per_atom": 1.8, "centre_eV": -9.45, "lower_mark_eV": -11.6, "upper_mark_eV": -3.3}, "Sb 5p": {"electrons_per_atom": 3.1, "centre_eV": -3.61, "lower_mark_eV": -6.8, "upper_mark_eV": -1.1}, "Te 5s": {"electrons_per_atom": 1.8, "centre_eV": -11.92, "lower_mark_eV": -13.0, "upper_mark_eV": -6.5}, "Te 5p": {"electrons_per_atom": 4.2, "centre_eV": -3.65, "lower_mark_eV": -6.2, "upper_mark_eV": -1.1}}, "states_at_the_fermi_level_per_eV_per_atom": 0.47, "mean_states_per_eV_per_atom_in_ranges_from_the_fermi_level": {"−1.5 to 0 eV": 0.36, "−0.3 to 0 eV": 0.46, "0 to 0.3 eV": 0.45, "0 to 1.5 eV": 0.49}, "shares_at_the_fermi_level_percent": {"Te 5p": 31, "Sb 5p": 27, "Pd 4d": 26, "Sb 5s": 8, "Te 5s": 3, "the rest": 4}, "states_at_the_fermi_level_per_eV_per_atom_of_its_element": {"Pd 4d": 0.37, "Sb 5s": 0.11, "Sb 5p": 0.38, "Te 5s": 0.048, "Te 5p": 0.43}}, "structure": {"cell": {"a": 6.849, "b": 6.569, "c": 6.814, "beta": 104.88}, "sites": [["Pd", "4e", 0.2468, 0.005, 0.2535], ["Sb", "4e", 0.1365, 0.1313, 0.8636], ["Te", "4e", 0.3535, 0.629, 0.1507]], "relaxed_in": "r²SCAN+rVV10", "starting_structure": "a calculated one from the Alexandria database"}, "ground_state": {"method": "r²SCAN+rVV10", "program": "our DFT code", "energy_above_hull_meV_per_atom": 22, "magnetic_order": "none"}, "notes_on_the_results": {"notes": ["Within 1.5 eV of the Fermi level the density of states, per eV and atom and averaged over about 0.1 eV, is highest (0.71) at +1.45 eV. Within 1.5 eV of the Fermi level it is lowest (0.22) at −1.00 eV.", "The remaining notes are on the crystal's structure and ground state.", "The crystal lies 22 meV per atom above another structure of this formula, a measured one (COD 9012265) in space group P2_13."]}, "run_times": {"this_property": ["Our DFT code, r²SCAN+rVV10 single point with density of states (12 atoms, 6×6×6 k-mesh, 10×10×10 k-mesh for the density of states): 42 s on 16 vCPUs (AMD EPYC)."]}}